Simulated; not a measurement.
{"formula": "C8H10Br2Cl4N6O2Pd", "space_group": "P-1", "property": "refractive index and optical absorption", "method": {"name": "r²SCAN+rVV10 by independent particles, moved to HSE06's gap, without excitons, local fields, phonons or spin–orbit coupling", "program": "dft", "known_error": "In our tests on three crystals of molecules or rare-gas atoms the refractive index was 6 to 9% too high, partly because their relaxed cells are denser than the measured ones."}, "notes": ["If this gap lies between the filled and the empty d levels of Pd, excitations within that shell can absorb light far below it.", "The onsets rest on HSE06's gap, which is too narrow in such crystals, and leave out excitons, which lower a real edge and so take back much of that error, or reverse it. In our two tests, that gap lay 0.3 and 0.4 eV above the measured edge of absorption.", "Coordinates of k are in the reciprocal axes of the conventional cell.", "The remaining notes are on the crystal's structure and ground state.", "In a crystal of molecules, the gap in r²SCAN+rVV10 was typically 35 to 45% narrower than by G₀W₀ in our tests."], "structure": {"cell": {"a": 6.428, "b": 8.611, "c": 9.075, "alpha": 70.93, "beta": 71.42, "gamma": 70.11}, "sites": [["Pd", "1a", 0, 0, 0], ["C", "2i", 0.2457, 0.0559, 0.3965], ["C", "2i", 0.2484, 0.3365, 0.2168], ["C", "2i", 0.266, 0.3919, 0.3423], ["C", "2i", 0.2689, 0.2802, 0.4881], ["O", "2i", 0.2412, 0.9102, 0.4184], ["N", "2i", 0.2366, 0.4335, 0.0722], ["N", "2i", 0.2437, 0.1725, 0.2501], ["N", "2i", 0.2559, 0.1201, 0.5139], ["H", "2i", 0.2312, 0.3822, 0.9876], ["H", "2i", 0.2396, 0.1282, 0.1597], ["H", "2i", 0.2467, 0.0394, 0.6262], ["H", "2i", 0.2389, 0.5576, 0.0411], ["H", "2i", 0.2827, 0.3121, 0.5899], ["Br", "2i", 0.2932, 0.6119, 0.3072], ["Cl", "2i", 0.21, 0.8141, 0.8387], ["Cl", "2i", 0.2697, 0.154, 0.8872]], "relaxed_in": "r²SCAN+rVV10", "starting_structure": "a measured one from the Crystallography Open Database"}, "values": {"refractive_index_at_long_wavelengths": 1.81, "electronic_permittivity": 3.27, "refractive_index_at_589_nm": 1.86, "refractive_index_at_589_nm_by_polarisation": {"at 24° from a": 1.66, "at 11° from c": 1.87, "at 28° from b": 2.03}, "birefringence_at_long_wavelengths": 0.337, "birefringence_at_589_nm": 0.372, "abbe_number": 21, "onset_of_direct_absorption_at_1_per_μm_eV": 3.45, "onset_above_band_gap_eV": 0.1, "onset_of_direct_absorption_at_10_per_μm_eV": 4.37, "direct_absorption_at_589_nm_per_μm": 0, "efficiency_of_an_ideal_solar_cell_0.5_μm_thick_by_direct_absorption_percent": 1.3}, "ground_state": {"method": "r²SCAN+rVV10", "program": "dft", "energy_above_hull_meV_per_atom": 129, "magnetic_order": "none"}, "notes_on_the_results": {"notes": ["Every transition is moved up by 1.18 eV, which makes the least direct gap 3.41 eV, as in HSE06. The band gap in HSE06 is 3.36 eV, and without phonons nothing is absorbed between the two.", "The transition across r²SCAN+rVV10's least direct gap, at a point near k = (0.48, 0.63, 0.31), is forbidden or nearly so: its Kane energy 2|p|²/m is under 0.01 eV. The first transition at that point whose mean Kane energy is 1 eV or more lies 2.64 eV higher.", "Some polarisation reaches 1 per μm at 3.43 eV, and at 4.30 eV all of them do, a spread of 0.87 eV. The first polarisation lies at 45° from a and the last at 28° from b, 85° apart. In between, the strongest absorption falls back to 0.07 per μm, at 4.18 eV.", "Up to 10 eV, the mean ε₂, smoothed by 0.1 eV, has peaks of 0.46 at 3.9 eV, 3.2 at 4.8 eV, 5.9 at 6.1 eV and 2.4 at 7.8 eV."]}, "run_times": {"this_property": ["HSE06 single point with band energies (33 atoms, 24 k-points, bands at 7 k-points): 47 s on 32 vCPUs (Intel Xeon).", "r²SCAN+rVV10 single point with independent-particle optics (33 atoms, 48 k-points, 12-point k-mesh for the optics, 172 bands, k·p interpolation between the k-points): 44 s on 16 vCPUs (Intel Xeon).", "r²SCAN+rVV10 single point with independent-particle optics (33 atoms, 48 k-points, 1 k-point for the optics, 51 empty bands): 15 s on 16 vCPUs (AMD EPYC).", "Together these used 41 vCPU-minutes."]}}